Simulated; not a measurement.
{"material": "amorphous SiO₂/largely crystalline HfO₂ with an oxide layer of 50% Ca and 50% La, at 3.6×10¹⁴ cations/cm²", "family": "thinner and thicker dipole layers between amorphous silica and largely crystalline hafnia", "design": {"dopant": "Ca", "codopant": "La", "share": 50, "cations": 4}, "added_cations_1e14_per_cm2": {"Ca": 1.81, "La": 1.81}, "method": "Learned potentials made this structure. NEP89 quenched the two films, and PET-MAD relaxed them, and then, with every mass set to 25 u, melted the middle of the stack at 5000 K, held it at 3200 K for 4.5 ps, cooled it to 1400 K in 9 ps and then to 100 K, and relaxed it. r²SCAN at 500 eV (PAW, Γ point, dipole correction) then relaxed it for up to 12 steps, towards 0.12 eV/Å. Atoms tagged 0 stayed where the potentials put them, and those tagged 2 moved as one body. The undoped stacks' and crystalline oxides' values were calculated beforehand in the DFT code, with the same PAW files. A threshold shift is the vacuum step of a blank, which is the same stack with a layer of HfO₂, less this stack's. The blank's layer has as many cations as this one. What HSE06 adds to the blank is taken from a blank with eight. No cell was tested for whether bonds still join the silica to the hafnia.", "check_against_measurements": "At this dose the method failed its check. With La, Al and Y, mean shifts from the blank were 0.165 V off, where predicting no shift gives 0.166, though the three came out in the measured order. From the stack with no layer, which wasn't the check's zero, they were 0.05 V off. The measured values were interpolated or scaled from other doses, and the other elements and quantities are unchecked at this one. No measured shift was compared for Ca. Measured with La alone, in other stacks: −55 mV for each 10¹⁴/cm² (Suarez-Segovia et al., IEEE Electron Device Letters), and −0.35 V from a cap of unknown dose (Sato et al., VLSI Symposium 2008).", "limits": "There is no silicon channel, gate metal or fixed charge, and the layer was put at the interface by hand. The potentials have no explicit long-range electrostatics. PET-MAD's energies favour large dipoles more than r²SCAN's do, so it probably exaggerates differences between layers. The slab's free faces can set its gap. The melt's height is fixed by an assumed volume for each oxide, which the added thickness mostly repeats.", "note": "This is one small glass. Its step scatters from glass to glass by 0.6 to 1.2 V, depending on the layer, so only the mean of many is a prediction. A state's shares are as the DFT code divides it among the atoms, and another division would give other shares.", "zero_of_the_shifts": "The blank only adds HfO₂ to HfO₂, which should shift nothing, yet its vacuum step lies 0.21 ± 0.05 V from that of the stack with no layer, for an unknown cause. So the zero of these shifts is unsure by about that much, and those from the blank were mostly more negative than the measured ones.", "threshold_shift_of_all_cells_V": {"mean": -0.35, "standard_error": 0.078, "cells": 127, "mean_from_the_stack_with_no_layer": -0.136}, "r2SCAN": {"vacuum_step_hafnia_less_silica_eV": -2.008, "slab_gap_eV": 3.962, "highest_filled_state_shares": {"O": 0.94, "Si": 0.04, "Hf": 0.0, "Ca": 0.02, "La": 0.0}, "lowest_empty_state_shares": {"O": 0.39, "Si": 0.0, "Hf": 0.61, "Ca": 0.0, "La": 0.0}, "threshold_shift_V": 0.786, "largest_force_left_eV_per_angstrom": 0.108, "dopants": {"Ca": {"effective_coordination_number": 5.01, "oxygen_bond_angstrom": 2.324, "share_of_its_oxygens_on_Si": 0.73, "share_of_its_oxygens_on_Hf": 0.45}, "La": {"effective_coordination_number": 5.41, "oxygen_bond_angstrom": 2.437, "share_of_its_oxygens_on_Si": 0.62, "share_of_its_oxygens_on_Hf": 0.54}}, "Si_O_Si_bridges": 41, "oxygens_on_one_Si": 14, "O_O_bonds": 0}, "structure_from_the_learned_potentials": {"cell_angstrom": [10.5, 10.5, 28.0], "elements": "O O Si O Si O Si O O O O Si O Si O O Si O O O O O O Si O O O O Si O O O Si Si Si O O Si O O Si O Si O O Si Si O O Si O Si Si O Si Si O O O O O O O O O O O Si O O Si Si Hf O O Hf O Hf Hf O O O O O O Hf O Hf O O O O O Hf Hf O Hf Hf O O Hf Hf O O Hf Hf Hf O O Hf O Hf O O O O O O Hf Hf O O O Hf O Hf O O O O O O O O O O O O Hf O O O Hf Hf O Ca Ca O O O La La O", "tags": "111000110001001010101111110011110111101001001100010100001011100110110101222222112212222211212222122111211211212111222212121211211121111121121121111111111", "positions_angstrom": [[7.915, 3.19, 10.494], [6.807, 5.514, 10.592], [10.265, 5.598, 11.855], [10.055, 2.446, 9.17], [4.059, 4.326, 6.22], [10.076, 6.903, 8.012], [5.957, 6.67, 11.401], [10.165, 0.912, 13.004], [9.13, 8.247, 6.133], [6.52, 6.773, 7.975], [8.006, 0.011, 6.065], [2.333, 6.591, 10.97], [5.602, 4.932, 6.154], [1.937, 6.441, 5.912], [1.335, 7.334, 9.923], [5.473, 0.71, 6.803], [6.663, 2.602, 15.203], [7.048, 4.171, 8.207], [5.49, 2.461, 14.086], [9.766, 10.467, 7.918], [9.174, 0.48, 10.43], [5.66, 7.791, 10.213], [4.439, 1.278, 10.683], [3.237, 0.788, 9.684], [5.107, 3.785, 9.792], [7.193, 7.335, 12.342], [3.003, 5.303, 5.374], [2.064, 6.485, 7.537], [9.952, 10.457, 11.748], [5.9, 10.382, 13.02], [3.508, 5.921, 10.07], [2.448, 3.663, 10.018], [3.913, 1.186, 6.647], [8.476, 7.964, 11.556], [6.717, 4.119, 9.803], [2.723, 2.554, 12.527], [9.814, 7.139, 11.846], [9.46, 9.825, 6.428], [6.824, 4.186, 15.718], [7.665, 1.368, 8.26], [1.809, 9.397, 6.17], [8.167, 8.044, 9.957], [6.841, 5.403, 7.152], [6.835, 9.361, 8.179], [8.833, 9.364, 12.322], [9.568, 3.408, 10.382], [6.793, 7.977, 9.034], [0.389, 10.054, 5.644], [3.007, 0.001, 5.937], [1.854, 2.686, 11.185], [3.948, 2.685, 5.928], [3.678, 4.457, 9.344], [1.074, 7.456, 8.373], [0.328, 6.162, 5.607], [9.141, 1.09, 8.934], [9.542, 6.713, 6.485], [3.055, 10.211, 12.72], [3.537, 4.511, 7.701], [1.833, 1.287, 10.356], [7.2, 9.849, 15.377], [9.8, 5.002, 10.378], [3.166, 1.264, 8.092], [1.465, 8.93, 7.732], [0.249, 3.001, 11.513], [1.421, 5.605, 11.885], [2.218, 7.992, 5.408], [0.784, 9.589, 11.432], [5.837, 9.681, 14.464], [8.254, 5.712, 6.372], [3.099, 9.68, 10.008], [6.946, 0.243, 7.309], [2.395, 9.414, 11.462], [9.706, 8.892, 22.188], [2.702, 2.394, 20.62], [7.951, 4.798, 22.615], [7.955, 0.984, 21.1], [9.7, 2.396, 20.617], [4.453, 0.984, 21.103], [2.569, 7.626, 18.396], [2.612, 1.389, 17.006], [2.703, 7.642, 20.603], [0.954, 10.036, 22.62], [7.987, 8.925, 18.769], [7.957, 10.04, 22.621], [9.704, 5.115, 20.801], [6.205, 8.893, 22.192], [6.203, 10.369, 20.811], [0.956, 6.23, 21.083], [6.15, 1.764, 16.704], [7.968, 6.408, 18.94], [4.451, 10.04, 22.626], [1.088, 3.783, 18.32], [9.709, 7.642, 20.601], [2.705, 3.648, 22.201], [6.204, 3.651, 22.196], [7.952, 2.354, 22.572], [2.697, 2.645, 18.567], [9.702, 3.649, 22.199], [9.706, 10.369, 20.805], [4.442, 6.909, 18.879], [4.371, 0.282, 17.07], [7.991, 5.225, 17.151], [4.455, 2.352, 22.577], [0.92, 6.438, 18.932], [6.286, 7.689, 18.429], [0.954, 0.983, 21.099], [9.698, 2.596, 18.385], [0.932, 8.964, 18.591], [0.954, 7.594, 22.559], [9.707, 7.83, 18.43], [0.954, 4.792, 22.617], [0.825, 5.239, 16.878], [1.295, 4.334, 15.289], [1.146, 9.846, 15.316], [6.204, 5.116, 20.795], [7.957, 7.6, 22.554], [6.199, 2.395, 20.616], [2.706, 5.113, 20.803], [0.931, 10.436, 17.2], [7.955, 6.233, 21.081], [4.947, 6.134, 12.48], [4.456, 4.797, 22.617], [7.912, 1.248, 18.89], [2.704, 8.891, 22.191], [9.753, 1.197, 16.956], [7.856, 10.359, 17.354], [0.95, 2.349, 22.574], [3.102, 9.263, 17.262], [9.64, 6.474, 16.874], [5.218, 8.187, 14.56], [6.206, 7.646, 20.602], [2.732, 7.859, 11.936], [4.383, 3.745, 18.364], [8.107, 2.024, 14.826], [4.488, 10.499, 15.103], [0.91, 1.295, 18.979], [4.458, 7.599, 22.554], [6.643, 6.701, 16.73], [6.052, 2.725, 18.572], [2.704, 10.367, 20.807], [7.766, 3.769, 18.546], [4.503, 1.221, 18.952], [4.454, 6.232, 21.082], [4.424, 1.274, 12.714], [2.22, 6.772, 16.615], [9.337, 10.071, 14.577], [6.131, 6.171, 14.374], [9.54, 9.271, 16.889], [9.575, 3.926, 16.788], [9.573, 4.859, 13.086], [2.852, 8.481, 14.695], [10.249, 3.038, 14.227], [5.878, 9.558, 17.684]]}, "structure_after_r2SCAN": {"cell_angstrom": [10.5, 10.5, 28.0], "elements": "O O Si O Si O Si O O O O Si O Si O O Si O O O O O O Si O O O O Si O O O Si Si Si O O Si O O Si O Si O O Si Si O O Si O Si Si O Si Si O O O O O O O O O O O Si O O Si Si Hf O O Hf O Hf Hf O O O O O O Hf O Hf O O O O O Hf Hf O Hf Hf O O Hf Hf O O Hf Hf Hf O O Hf O Hf O O O O O O Hf Hf O O O Hf O Hf O O O O O O O O O O O O Hf O O O Hf Hf O Ca Ca O O O La La O", "tags": "111000110001001010101111110011110111101001001100010100001011100110110101222222112212222211212222122111211211212111222212121211211121111121121121111111111", "positions_angstrom": [[7.879, 3.193, 10.486], [6.752, 5.51, 10.562], [10.213, 5.583, 11.847], [10.055, 2.446, 9.17], [4.059, 4.326, 6.22], [10.076, 6.903, 8.012], [5.878, 6.666, 11.33], [10.088, 0.894, 12.9], [9.13, 8.247, 6.133], [6.52, 6.773, 7.975], [8.006, 0.011, 6.065], [2.299, 6.554, 10.954], [5.602, 4.932, 6.154], [1.937, 6.441, 5.912], [1.291, 7.308, 9.925], [5.473, 0.71, 6.803], [6.478, 2.629, 14.982], [7.048, 4.171, 8.207], [5.336, 2.521, 13.852], [9.766, 10.467, 7.918], [9.08, 0.466, 10.404], [5.618, 7.807, 10.168], [4.348, 1.268, 10.629], [3.161, 0.762, 9.646], [5.072, 3.76, 9.784], [7.077, 7.312, 12.326], [3.003, 5.303, 5.374], [2.064, 6.485, 7.537], [9.866, 10.404, 11.684], [5.714, 10.295, 12.819], [3.448, 5.894, 10.026], [2.392, 3.63, 9.974], [3.913, 1.186, 6.647], [8.392, 7.916, 11.574], [6.675, 4.107, 9.788], [2.604, 2.539, 12.485], [9.736, 7.117, 11.91], [9.46, 9.825, 6.428], [6.581, 4.203, 15.51], [7.665, 1.368, 8.26], [1.809, 9.397, 6.17], [8.148, 7.997, 9.967], [6.841, 5.403, 7.152], [6.835, 9.361, 8.179], [8.727, 9.345, 12.286], [9.518, 3.421, 10.354], [6.793, 7.977, 9.034], [0.389, 10.054, 5.644], [3.007, 0.001, 5.937], [1.768, 2.661, 11.127], [3.948, 2.685, 5.928], [3.641, 4.424, 9.332], [1.074, 7.456, 8.373], [0.328, 6.162, 5.607], [9.141, 1.09, 8.934], [9.542, 6.713, 6.485], [2.846, 10.22, 12.611], [3.537, 4.511, 7.701], [1.745, 1.254, 10.308], [6.868, 9.833, 15.208], [9.75, 5.016, 10.36], [3.166, 1.264, 8.092], [1.465, 8.93, 7.732], [0.184, 3.009, 11.486], [1.369, 5.59, 11.875], [2.218, 7.992, 5.408], [0.658, 9.508, 11.321], [5.539, 9.651, 14.269], [8.254, 5.712, 6.372], [3.013, 9.651, 9.931], [6.946, 0.243, 7.309], [2.272, 9.377, 11.351], [9.358, 9.015, 21.891], [2.354, 2.517, 20.322], [7.603, 4.921, 22.318], [7.607, 1.107, 20.802], [9.352, 2.52, 20.319], [4.105, 1.107, 20.806], [2.231, 7.75, 18.125], [2.286, 1.499, 16.712], [2.354, 7.765, 20.306], [0.606, 10.159, 22.323], [7.611, 9.008, 18.509], [7.609, 10.164, 22.324], [9.356, 5.238, 20.503], [5.857, 9.016, 21.895], [5.855, 10.492, 20.513], [0.608, 6.353, 20.786], [5.896, 1.799, 16.453], [7.642, 6.512, 18.655], [4.103, 10.163, 22.328], [0.758, 3.904, 18.143], [9.361, 7.766, 20.303], [2.356, 3.771, 21.904], [5.855, 3.774, 21.899], [7.604, 2.478, 22.275], [2.385, 2.77, 18.261], [9.354, 3.772, 21.901], [9.357, 10.492, 20.507], [4.09, 6.991, 18.604], [4.041, 0.394, 16.794], [7.708, 5.334, 16.884], [4.107, 2.476, 22.279], [0.585, 6.546, 18.641], [5.927, 7.765, 18.145], [0.606, 1.106, 20.801], [9.397, 2.706, 18.113], [0.591, 9.06, 18.35], [0.606, 7.717, 22.261], [9.36, 7.948, 18.149], [0.606, 4.915, 22.319], [0.523, 5.34, 16.673], [1.21, 4.281, 15.266], [0.794, 9.932, 15.107], [5.856, 5.239, 20.498], [7.609, 7.723, 22.257], [5.851, 2.518, 20.319], [2.358, 5.236, 20.505], [0.619, 10.541, 16.969], [7.607, 6.356, 20.784], [4.783, 6.115, 12.311], [4.107, 4.92, 22.32], [7.589, 1.362, 18.617], [2.356, 9.014, 21.894], [9.512, 1.351, 16.672], [7.473, 10.445, 17.131], [0.602, 2.472, 22.276], [2.754, 9.397, 17.024], [9.324, 6.607, 16.583], [4.832, 8.206, 14.434], [5.858, 7.768, 20.305], [2.657, 7.853, 11.897], [4.073, 3.851, 18.028], [7.904, 2.008, 14.631], [4.24, 10.615, 14.833], [0.601, 1.406, 18.707], [4.11, 7.722, 22.257], [6.282, 6.735, 16.483], [5.744, 2.844, 18.276], [2.356, 10.49, 20.51], [7.458, 3.879, 18.276], [4.166, 1.351, 18.657], [4.106, 6.354, 20.784], [4.264, 1.256, 12.634], [1.889, 6.897, 16.352], [8.977, 10.229, 14.422], [5.646, 6.107, 14.297], [9.2, 9.425, 16.692], [9.303, 4.052, 16.536], [9.535, 4.826, 13.073], [2.476, 8.549, 14.488], [10.188, 2.976, 14.144], [5.489, 9.63, 17.45]]}, "run_times": ["melt and quench of 2 cells with the learned potential PET-MAD, 64 runs (153 atoms): 2,078 to 5,791 s each on 4 vCPUs (AMD EPYC, Intel Xeon).", "r²SCAN relaxation, 127 runs (153 atoms): 92 to 796 s each on 16 vCPUs (AMD EPYC, Intel Xeon).", "HSE06 single point, 4 runs (153 atoms): 467 to 1,190 s each on 16 vCPUs (AMD EPYC, Intel Xeon)."]}